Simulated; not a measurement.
{"material": "amorphous La₀.₆Dy₀.₄O₁.₅ on 4H-SiC", "family": "amorphous insulators on GaN and silicon carbide", "design": {"channel": "4H-SiC", "host": "La", "guest": "Dy", "share": 0.4, "nitrogen": 0}, "what": "one periodic stack of amorphous La₀.₆Dy₀.₄O₁.₅ and 4H-SiC(0001), with two interfaces", "formula": "Dy14La20C120H24O63Si120", "method": "Quenched from the melt with the learned potential PET-MAD, and partly relaxed in r²SCAN (our DFT code) with the channel's inner planes held. The barriers use this stack's line-up, HSE06 edges for the channel, and dielectric-dependent PBE0 edges for the vibrating glass. The channel is two mirrored halves, whose backs are capped with hydrogen and face each other across a gap.", "check_against_measurements": {"summary": "Barriers for holes were compared with 18 photoemission values from three groups, mostly of simple oxides on GaN. A change of insulator within one group's values was 0.63 eV off, against 1.03 eV for predicting no change, but among the metal oxides alone it was hardly better than predicting no change. Barriers for electrons failed the same check (1.6 eV off, no better than no change), and oxynitrides, the interface's own dipole and the other properties are unchecked.", "properties": {"barrier for holes": {"bar": "missed, with an error in a change of 0.63 eV, where 0.5 was allowed and predicting no change gives 1.03", "least_change_taken_as_resolved": "0.65 eV"}}, "failed": {"barrier for electrons": "an error in a change of 1.63 eV, against a bar of 0.50 and 1.60 for predicting no change"}}, "known_limit": "Against 12 measured cases on GaN and SiC, ten of this method's conduction edges were within about 0.8 eV, as often high as low. MgO's was about 3 eV too low, and that of an oxide of Al and Ti 1.5 eV too high. So a change in the barrier for electrons between insulators was no better than predicting none. Where our DFT code holds a lanthanide's 4f shell in the core, it uses pslibrary's PAW files with an added f projector. That projector was set by agreement with VASP, so a repeat in VASP isn't wholly independent.", "caveats": ["The learned potential treated Dy as Y. DFT has Dy with its 4f shell in the core, so the edges leave out any 4f levels.", "By our own rule, a cell is partly crystallised if its cations' strongest Bragg peak is over half a perfect crystal's. Glassy ones have 0.15 to 0.4 of it, and some lie between.", "The hybrid's gaps of these glasses can miss those of real films by about 2 eV either way. Silica's is 9.9 eV against a measured 8.9 (Afanas'ev and Stesmans, 2000), and MgO's barriers on GaN are 2.3 eV for holes and 0.1 for electrons, against a measured 1.2 and 2.8 (Supardan and colleagues, 2019)."], "caution": "Some of these results are doubtful; see the notes after them.", "quench_ps": 13.8, "partly_crystallised": false, "strongest_bragg_peak_of_the_cations": 0.468, "barriers_ev": {"electrons": 0.95, "holes": 1.182}, "r2scan_gap_at_one_k_point_ev": 1.644, "largest_force_left_ev_angstrom": 0.248, "structure_from_learned_potential": {"lattice_angstrom": [[9.228, 5.328, 0.0], [-9.228, 5.328, 0.0], [0.0, 0.0, 45.695]], "sites_fractional": [["Si", 0.996, 0.4946, 0.6001], ["Si", 0.1673, 0.8334, 0.6007], ["Si", 0.0039, 0.0005, 0.6004], ["Si", 0.1635, 0.3307, 0.6017], ["Si", 0.3285, 0.6618, 0.6013], ["Si", 0.3381, 0.1692, 0.6002], ["Si", 0.5008, 0.5008, 0.6019], ["Si", 0.6679, 0.8358, 0.601], ["Si", 0.4995, 0.0027, 0.6005], ["Si", 0.6672, 0.3368, 0.5946], ["Si", 0.8372, 0.6686, 0.5995], ["Si", 0.831, 0.1697, 0.5996], ["C", 0.1645, 0.6648, 0.5868], ["C", 0.3335, 1.0, 0.5862], ["C", 0.1692, 0.1674, 0.5866], ["C", 0.3326, 0.4982, 0.5873], ["C", 0.4985, 0.8331, 0.5875], ["C", 0.4996, 0.3366, 0.5853], ["C", 0.6676, 0.6683, 0.587], ["C", 0.8348, 0.0016, 0.587], ["C", 0.6643, 0.1664, 0.5849], ["C", 0.8351, 0.5023, 0.5847], ["C", 0.0024, 0.8345, 0.5858], ["C", 0.9993, 0.3318, 0.5858], ["Si", 0.1664, 0.6663, 0.5452], ["Si", 0.333, 0.9996, 0.5449], ["Si", 0.167, 0.1669, 0.5452], ["Si", 0.3331, 0.4996, 0.5455], ["Si", 0.4994, 0.833, 0.5454], ["Si", 0.4996, 0.3341, 0.5442], ["Si", 0.6665, 0.6671, 0.5453], ["Si", 0.8337, 0.0002, 0.5452], ["Si", 0.6661, 0.1664, 0.5439], ["Si", 0.8338, 0.5005, 0.5439], ["Si", 0.0006, 0.8338, 0.5448], ["Si", 0.0004, 0.3331, 0.5448], ["C", 0.1667, 0.5, 0.531], ["C", 0.3333, 0.8333, 0.531], ["C", 0.1667, 1.0, 0.531], ["C", 0.3333, 0.3333, 0.531], ["C", 0.5, 0.6667, 0.531], ["C", 0.5, 0.1667, 0.531], ["C", 0.6667, 0.5, 0.531], ["C", 0.8333, 0.8333, 0.531], ["C", 0.6667, 1.0, 0.531], ["C", 0.8333, 0.3333, 0.531], ["C", 0.0, 0.6667, 0.531], ["C", 0.0, 0.1667, 0.531], ["Si", 0.1667, 0.5, 0.4895], ["Si", 0.3333, 0.8333, 0.4895], ["Si", 0.1667, 1.0, 0.4895], ["Si", 0.3333, 0.3333, 0.4895], ["Si", 0.5, 0.6667, 0.4895], ["Si", 0.5, 0.1667, 0.4895], ["Si", 0.6667, 0.5, 0.4895], ["Si", 0.8333, 0.8333, 0.4895], ["Si", 0.6667, 1.0, 0.4895], ["Si", 0.8333, 0.3333, 0.4895], ["Si", 0.0, 0.6667, 0.4895], ["Si", 0.0, 0.1667, 0.4895], ["C", 0.1667, 0.6667, 0.4757], ["C", 0.3333, 0.0, 0.4757], ["C", 0.1667, 0.1667, 0.4757], ["C", 0.3333, 0.5, 0.4757], ["C", 0.5, 0.8333, 0.4757], ["C", 0.5, 0.3333, 0.4757], ["C", 0.6667, 0.6667, 0.4757], ["C", 0.8333, 0.0, 0.4757], ["C", 0.6667, 0.1667, 0.4757], ["C", 0.8333, 0.5, 0.4757], ["C", 0.0, 0.8333, 0.4757], ["C", 0.0, 0.3333, 0.4757], ["Si", 0.1667, 0.6667, 0.4344], ["Si", 0.3333, 0.0, 0.4344], ["Si", 0.1667, 0.1667, 0.4344], ["Si", 0.3333, 0.5, 0.4344], ["Si", 0.5, 0.8333, 0.4344], ["Si", 0.5, 0.3333, 0.4344], ["Si", 0.6667, 0.6667, 0.4344], ["Si", 0.8333, 0.0, 0.4344], ["Si", 0.6667, 0.1667, 0.4344], ["Si", 0.8333, 0.5, 0.4344], ["Si", 0.0, 0.8333, 0.4344], ["Si", 0.0, 0.3333, 0.4344], ["C", 1.0, 0.5, 0.4208], ["C", 0.1667, 0.8333, 0.4208], ["C", 0.0, 0.0, 0.4208], ["C", 0.1667, 0.3333, 0.4208], ["C", 0.3333, 0.6667, 0.4208], ["C", 0.3333, 0.1667, 0.4208], ["C", 0.5, 0.5, 0.4208], ["C", 0.6667, 0.8333, 0.4208], ["C", 0.5, 1.0, 0.4208], ["C", 0.6667, 0.3333, 0.4208], ["C", 0.8333, 0.6667, 0.4208], ["C", 0.8333, 0.1667, 0.4208], ["Si", 1.0, 0.5, 0.3793], ["Si", 0.1667, 0.8333, 0.3793], ["Si", 0.0, 0.0, 0.3793], ["Si", 0.1667, 0.3333, 0.3793], ["Si", 0.3333, 0.6667, 0.3793], ["Si", 0.3333, 0.1667, 0.3793], ["Si", 0.5, 0.5, 0.3793], ["Si", 0.6667, 0.8333, 0.3793], ["Si", 0.5, 1.0, 0.3793], ["Si", 0.6667, 0.3333, 0.3793], ["Si", 0.8333, 0.6667, 0.3793], ["Si", 0.8333, 0.1667, 0.3793], ["C", 0.1667, 0.6667, 0.3655], ["C", 0.3333, 0.0, 0.3655], ["C", 0.1667, 0.1667, 0.3655], ["C", 0.3333, 0.5, 0.3655], ["C", 0.5, 0.8333, 0.3655], ["C", 0.5, 0.3333, 0.3655], ["C", 0.6667, 0.6667, 0.3655], ["C", 0.8333, 0.0, 0.3655], ["C", 0.6667, 0.1667, 0.3655], ["C", 0.8333, 0.5, 0.3655], ["C", 0.0, 0.8333, 0.3655], ["C", 0.0, 0.3333, 0.3655], ["H", 0.1667, 0.6667, 0.3421], ["H", 0.3333, 0.0, 0.3421], ["H", 0.1667, 0.1667, 0.3421], ["H", 0.3333, 0.5, 0.3421], ["H", 0.5, 0.8333, 0.3421], ["H", 0.5, 0.3333, 0.3421], ["H", 0.6667, 0.6667, 0.3421], ["H", 0.8333, 0.0, 0.3421], ["H", 0.6667, 0.1667, 0.3421], ["H", 0.8333, 0.5, 0.3421], ["H", 0.0, 0.8333, 0.3421], ["H", 0.0, 0.3333, 0.3421], ["Si", 0.0016, 0.5016, 0.0036], ["Si", 0.1667, 0.8327, 0.9997], ["Si", 0.0007, 0.0008, 0.9975], ["Si", 0.1625, 0.3296, 0.9996], ["Si", 0.335, 0.6675, 0.9987], ["Si", 0.3358, 0.169, 0.9991], ["Si", 0.5048, 0.5011, 0.9987], ["Si", 0.6673, 0.8353, 0.9978], ["Si", 0.4994, 0.0058, 0.9999], ["Si", 0.6732, 0.3409, 0.001], ["Si", 0.8358, 0.6692, 0.0001], ["Si", 0.8288, 0.1691, 0.9992], ["C", 0.1712, 0.6687, 0.0141], ["C", 0.3323, 0.0007, 0.0138], ["C", 0.1663, 0.1661, 0.013], ["C", 0.3332, 0.4992, 0.0123], ["C", 0.5006, 0.8359, 0.0124], ["C", 0.5024, 0.3355, 0.0136], ["C", 0.6678, 0.6696, 0.0131], ["C", 0.8336, 0.002, 0.0121], ["C", 0.6657, 0.1692, 0.0143], ["C", 0.837, 0.5055, 0.0155], ["C", 0.0015, 0.8362, 0.0134], ["C", 0.9984, 0.3319, 0.0141], ["Si", 0.1675, 0.6669, 0.0553], ["Si", 0.3331, 0.0002, 0.0549], ["Si", 0.1664, 0.1661, 0.0545], ["Si", 0.3334, 0.4998, 0.0543], ["Si", 0.5002, 0.8337, 0.0544], ["Si", 0.5001, 0.3337, 0.0548], ["Si", 0.6668, 0.6674, 0.0546], ["Si", 0.8334, 0.0, 0.0541], ["Si", 0.6662, 0.1667, 0.0552], ["Si", 0.8341, 0.5011, 0.056], ["Si", 0.0003, 0.8344, 0.0547], ["Si", 0.9996, 0.3329, 0.0553], ["C", 0.1667, 0.5, 0.0688], ["C", 0.3333, 0.8333, 0.0688], ["C", 0.1667, 1.0, 0.0688], ["C", 0.3333, 0.3333, 0.0688], ["C", 0.5, 0.6667, 0.0688], ["C", 0.5, 0.1667, 0.0688], ["C", 0.6667, 0.5, 0.0688], ["C", 0.8333, 0.8333, 0.0688], ["C", 0.6667, 1.0, 0.0688], ["C", 0.8333, 0.3333, 0.0688], ["C", 0.0, 0.6667, 0.0688], ["C", 0.0, 0.1667, 0.0688], ["Si", 0.1667, 0.5, 0.1102], ["Si", 0.3333, 0.8333, 0.1102], ["Si", 0.1667, 1.0, 0.1102], ["Si", 0.3333, 0.3333, 0.1102], ["Si", 0.5, 0.6667, 0.1102], ["Si", 0.5, 0.1667, 0.1102], ["Si", 0.6667, 0.5, 0.1102], ["Si", 0.8333, 0.8333, 0.1102], ["Si", 0.6667, 1.0, 0.1102], ["Si", 0.8333, 0.3333, 0.1102], ["Si", 0.0, 0.6667, 0.1102], ["Si", 0.0, 0.1667, 0.1102], ["C", 0.1667, 0.6667, 0.124], ["C", 0.3333, 0.0, 0.124], ["C", 0.1667, 0.1667, 0.124], ["C", 0.3333, 0.5, 0.124], ["C", 0.5, 0.8333, 0.124], ["C", 0.5, 0.3333, 0.124], ["C", 0.6667, 0.6667, 0.124], ["C", 0.8333, 0.0, 0.124], ["C", 0.6667, 0.1667, 0.124], ["C", 0.8333, 0.5, 0.124], ["C", 0.0, 0.8333, 0.124], ["C", 0.0, 0.3333, 0.124], ["Si", 0.1667, 0.6667, 0.1653], ["Si", 0.3333, 0.0, 0.1653], ["Si", 0.1667, 0.1667, 0.1653], ["Si", 0.3333, 0.5, 0.1653], ["Si", 0.5, 0.8333, 0.1653], ["Si", 0.5, 0.3333, 0.1653], ["Si", 0.6667, 0.6667, 0.1653], ["Si", 0.8333, 0.0, 0.1653], ["Si", 0.6667, 0.1667, 0.1653], ["Si", 0.8333, 0.5, 0.1653], ["Si", 0.0, 0.8333, 0.1653], ["Si", 0.0, 0.3333, 0.1653], ["C", 1.0, 0.5, 0.179], ["C", 0.1667, 0.8333, 0.179], ["C", 0.0, 0.0, 0.179], ["C", 0.1667, 0.3333, 0.179], ["C", 0.3333, 0.6667, 0.179], ["C", 0.3333, 0.1667, 0.179], ["C", 0.5, 0.5, 0.179], ["C", 0.6667, 0.8333, 0.179], ["C", 0.5, 1.0, 0.179], ["C", 0.6667, 0.3333, 0.179], ["C", 0.8333, 0.6667, 0.179], ["C", 0.8333, 0.1667, 0.179], ["Si", 1.0, 0.5, 0.2204], ["Si", 0.1667, 0.8333, 0.2204], ["Si", 0.0, 0.0, 0.2204], ["Si", 0.1667, 0.3333, 0.2204], ["Si", 0.3333, 0.6667, 0.2204], ["Si", 0.3333, 0.1667, 0.2204], ["Si", 0.5, 0.5, 0.2204], ["Si", 0.6667, 0.8333, 0.2204], ["Si", 0.5, 1.0, 0.2204], ["Si", 0.6667, 0.3333, 0.2204], ["Si", 0.8333, 0.6667, 0.2204], ["Si", 0.8333, 0.1667, 0.2204], ["C", 0.1667, 0.6667, 0.2342], ["C", 0.3333, 0.0, 0.2342], ["C", 0.1667, 0.1667, 0.2342], ["C", 0.3333, 0.5, 0.2342], ["C", 0.5, 0.8333, 0.2342], ["C", 0.5, 0.3333, 0.2342], ["C", 0.6667, 0.6667, 0.2342], ["C", 0.8333, 0.0, 0.2342], ["C", 0.6667, 0.1667, 0.2342], ["C", 0.8333, 0.5, 0.2342], ["C", 0.0, 0.8333, 0.2342], ["C", 0.0, 0.3333, 0.2342], ["H", 0.1667, 0.6667, 0.2576], ["H", 0.3333, 0.0, 0.2576], ["H", 0.1667, 0.1667, 0.2576], ["H", 0.3333, 0.5, 0.2576], ["H", 0.5, 0.8333, 0.2576], ["H", 0.5, 0.3333, 0.2576], ["H", 0.6667, 0.6667, 0.2576], ["H", 0.8333, 0.0, 0.2576], ["H", 0.6667, 0.1667, 0.2576], ["H", 0.8333, 0.5, 0.2576], ["H", 0.0, 0.8333, 0.2576], ["H", 0.0, 0.3333, 0.2576], ["La", 0.9144, 0.3901, 0.7331], ["La", 0.2334, 0.7773, 0.7341], ["O", 0.501, 0.6604, 0.6891], ["O", 0.7172, 0.566, 0.8374], ["O", 0.3207, 0.6552, 0.6372], ["La", 0.2732, 0.4495, 0.6792], ["O", 0.3788, 0.5103, 0.894], ["O", 0.3218, 0.8395, 0.9056], ["O", 0.6482, 0.0271, 0.7648], ["La", 0.9668, 0.5694, 0.9366], ["Dy", 0.4987, 0.8671, 0.9334], ["La", 0.6273, 0.3133, 0.8038], ["O", 0.0531, 0.4317, 0.9065], ["O", 0.6639, 0.0597, 0.9065], ["O", 0.9949, 0.768, 0.9117], ["La", 0.645, 0.2596, 0.6613], ["O", 0.993, 0.6254, 0.7514], ["Dy", 0.6891, 0.6662, 0.6656], ["O", 0.9231, 0.9964, 0.8999], ["O", 0.9873, 0.7781, 0.8077], ["O", 0.1592, 0.1654, 0.7935], ["O", 0.1513, 0.3228, 0.6369], ["O", 0.8408, 0.6672, 0.9647], ["La", 0.4317, 0.0403, 0.8658], ["O", 0.251, 0.7959, 0.785], ["La", 0.9565, 0.1881, 0.9258], ["O", 0.6193, 0.2789, 0.8546], ["O", 0.1107, 0.8437, 0.6977], ["O", 0.8129, 0.8622, 0.6937], ["O", 0.4965, 0.2386, 0.698], ["O", 0.7015, 0.3657, 0.9665], ["La", 0.2118, 0.9894, 0.9289], ["O", 0.9983, 0.998, 0.9614], ["La", 0.9623, 0.781, 0.8602], ["O", 0.4629, 0.8997, 0.7078], ["Dy", 0.0548, 0.607, 0.8039], ["O", 0.1206, 0.5514, 0.6984], ["O", 0.1283, 0.1674, 0.6898], ["O", 0.6687, 0.8401, 0.6373], ["La", 0.7328, 0.6968, 0.7956], ["O", 0.6752, 0.3249, 0.751], ["Dy", 0.5386, 0.1095, 0.7322], ["O", 0.8208, 0.1801, 0.9639], ["O", 0.6946, 0.6509, 0.743], ["La", 0.3062, 0.4508, 0.7826], ["O", 0.7002, 0.7252, 0.8901], ["Dy", 0.3304, 0.4796, 0.9393], ["O", 0.6641, 0.836, 0.9616], ["La", 0.8649, 0.3603, 0.8634], ["O", 0.1669, 0.8362, 0.6367], ["O", 0.7425, 0.8926, 0.8196], ["O", 0.0443, 0.3061, 0.7583], ["O", 0.5089, 0.4982, 0.6374], ["La", 0.9005, 0.09, 0.6697], ["Dy", 0.8227, 0.8077, 0.9311], ["Dy", 0.2135, 0.9834, 0.8012], ["O", 0.1961, 0.9606, 0.8504], ["O", 0.7612, 0.4275, 0.9064], ["O", 0.3385, 0.1661, 0.9639], ["O", 0.4999, 0.0176, 0.9638], ["La", 0.2652, 0.6273, 0.8703], ["Dy", 0.0154, 0.6429, 0.6664], ["O", 0.3334, 0.3905, 0.731], ["O", 0.5179, 0.4368, 0.7832], ["O", 0.8112, 0.1747, 0.6345], ["O", 0.848, 0.6656, 0.6348], ["Dy", 0.5555, 0.4285, 0.7328], ["O", 0.4907, 0.8482, 0.8553], ["Dy", 0.1976, 0.0311, 0.6654], ["Dy", 0.6107, 0.2204, 0.9316], ["O", 0.0387, 0.61, 0.8533], ["La", 0.4848, 0.8636, 0.8034], ["O", 0.3607, 0.1757, 0.6354], ["O", 0.338, 0.6667, 0.9622], ["O", 0.9744, 0.4809, 0.635], ["O", 0.7549, 0.192, 0.698], ["Dy", 0.728, 0.9383, 0.8679], ["Dy", 0.9082, 0.7605, 0.7258], ["O", 0.4901, 0.6983, 0.7718], ["O", 0.9116, 0.9386, 0.7538], ["La", 0.9093, 0.1375, 0.7989], ["La", 0.149, 0.1416, 0.7408], ["O", 0.2454, 0.5692, 0.8197], ["O", 0.8724, 0.1578, 0.8496], ["O", 0.8761, 0.3718, 0.8075], ["O", 0.4274, 0.1856, 0.9051], ["O", 0.5076, 0.5024, 0.9631], ["O", 0.447, 0.0701, 0.8122], ["La", 0.5837, 0.4678, 0.88], ["La", 0.643, 0.8412, 0.7335], ["O", 0.1469, 0.3203, 0.9637], ["O", 0.0139, 0.0009, 0.6362], ["O", 0.8002, 0.5611, 0.6919], ["O", 0.3041, 0.0322, 0.7489], ["O", 0.1626, 0.8177, 0.9645], ["Dy", 0.4787, 0.8286, 0.6633], ["O", 0.5087, 0.0156, 0.6364]]}, "structure_after_r2scan": {"lattice_angstrom": [[9.228, 5.328, 0.0], [-9.228, 5.328, 0.0], [0.0, 0.0, 45.695]], "sites_fractional": [["Si", 0.9949, 0.4916, 0.6003], ["Si", 0.1668, 0.8314, 0.6002], ["Si", 0.0049, 0.9996, 0.6001], ["Si", 0.1646, 0.3301, 0.6018], ["Si", 0.328, 0.6608, 0.6015], ["Si", 0.3372, 0.1674, 0.6001], ["Si", 0.5022, 0.502, 0.602], ["Si", 0.6697, 0.8351, 0.601], ["Si", 0.4986, 0.0014, 0.6009], ["Si", 0.667, 0.3353, 0.5897], ["Si", 0.8381, 0.6686, 0.5994], ["Si", 0.834, 0.1678, 0.5996], ["C", 0.1633, 0.6624, 0.587], ["C", 0.3336, 0.999, 0.5862], ["C", 0.1697, 0.1672, 0.5864], ["C", 0.3335, 0.4979, 0.5875], ["C", 0.4992, 0.8327, 0.5879], ["C", 0.5002, 0.3359, 0.5856], ["C", 0.6686, 0.6677, 0.5869], ["C", 0.8356, 0.0007, 0.5868], ["C", 0.6656, 0.1662, 0.5855], ["C", 0.8347, 0.5009, 0.5847], ["C", 0.0025, 0.8335, 0.5855], ["C", 0.0001, 0.331, 0.5858], ["Si", 0.1663, 0.6655, 0.5454], ["Si", 0.3325, 0.9989, 0.545], ["Si", 0.1668, 0.1665, 0.5453], ["Si", 0.3333, 0.4998, 0.5457], ["Si", 0.4991, 0.8325, 0.5457], ["Si", 0.4988, 0.334, 0.5437], ["Si", 0.6667, 0.6674, 0.5453], ["Si", 0.8344, 0.0001, 0.5452], ["Si", 0.6662, 0.1657, 0.5436], ["Si", 0.8345, 0.5011, 0.5433], ["Si", 0.0006, 0.8339, 0.5447], ["Si", 0.001, 0.333, 0.5449], ["C", 0.1667, 0.5, 0.531], ["C", 0.3333, 0.8333, 0.531], ["C", 0.1667, 1.0, 0.531], ["C", 0.3333, 0.3333, 0.531], ["C", 0.5, 0.6667, 0.531], ["C", 0.5, 0.1667, 0.531], ["C", 0.6667, 0.5, 0.531], ["C", 0.8333, 0.8333, 0.531], ["C", 0.6667, 1.0, 0.531], ["C", 0.8333, 0.3333, 0.531], ["C", 0.0, 0.6667, 0.531], ["C", 0.0, 0.1667, 0.531], ["Si", 0.1667, 0.5, 0.4895], ["Si", 0.3333, 0.8333, 0.4895], ["Si", 0.1667, 1.0, 0.4895], ["Si", 0.3333, 0.3333, 0.4895], ["Si", 0.5, 0.6667, 0.4895], ["Si", 0.5, 0.1667, 0.4895], ["Si", 0.6667, 0.5, 0.4895], ["Si", 0.8333, 0.8333, 0.4895], ["Si", 0.6667, 1.0, 0.4895], ["Si", 0.8333, 0.3333, 0.4895], ["Si", 0.0, 0.6667, 0.4895], ["Si", 0.0, 0.1667, 0.4895], ["C", 0.1667, 0.6667, 0.4757], ["C", 0.3333, 0.0, 0.4757], ["C", 0.1667, 0.1667, 0.4757], ["C", 0.3333, 0.5, 0.4757], ["C", 0.5, 0.8333, 0.4757], ["C", 0.5, 0.3333, 0.4757], ["C", 0.6667, 0.6667, 0.4757], ["C", 0.8333, 0.0, 0.4757], ["C", 0.6667, 0.1667, 0.4757], ["C", 0.8333, 0.5, 0.4757], ["C", 0.0, 0.8333, 0.4757], ["C", 0.0, 0.3333, 0.4757], ["Si", 0.1667, 0.6667, 0.4344], ["Si", 0.3333, 0.0, 0.4344], ["Si", 0.1667, 0.1667, 0.4344], ["Si", 0.3333, 0.5, 0.4344], ["Si", 0.5, 0.8333, 0.4344], ["Si", 0.5, 0.3333, 0.4344], ["Si", 0.6667, 0.6667, 0.4344], ["Si", 0.8333, 0.0, 0.4344], ["Si", 0.6667, 0.1667, 0.4344], ["Si", 0.8333, 0.5, 0.4344], ["Si", 0.0, 0.8333, 0.4344], ["Si", 0.0, 0.3333, 0.4344], ["C", 1.0, 0.5, 0.4208], ["C", 0.1667, 0.8333, 0.4208], ["C", 0.0, 0.0, 0.4208], ["C", 0.1667, 0.3333, 0.4208], ["C", 0.3333, 0.6667, 0.4208], ["C", 0.3333, 0.1667, 0.4208], ["C", 0.5, 0.5, 0.4208], ["C", 0.6667, 0.8333, 0.4208], ["C", 0.5, 1.0, 0.4208], ["C", 0.6667, 0.3333, 0.4208], ["C", 0.8333, 0.6667, 0.4208], ["C", 0.8333, 0.1667, 0.4208], ["Si", 1.0, 0.5, 0.3793], ["Si", 0.1667, 0.8333, 0.3793], ["Si", 0.0, 0.0, 0.3793], ["Si", 0.1667, 0.3333, 0.3793], ["Si", 0.3333, 0.6667, 0.3793], ["Si", 0.3333, 0.1667, 0.3793], ["Si", 0.5, 0.5, 0.3793], ["Si", 0.6667, 0.8333, 0.3793], ["Si", 0.5, 1.0, 0.3793], ["Si", 0.6667, 0.3333, 0.3793], ["Si", 0.8333, 0.6667, 0.3793], ["Si", 0.8333, 0.1667, 0.3793], ["C", 0.1667, 0.6667, 0.3655], ["C", 0.3333, 0.0, 0.3655], ["C", 0.1667, 0.1667, 0.3655], ["C", 0.3333, 0.5, 0.3655], ["C", 0.5, 0.8333, 0.3655], ["C", 0.5, 0.3333, 0.3655], ["C", 0.6667, 0.6667, 0.3655], ["C", 0.8333, 0.0, 0.3655], ["C", 0.6667, 0.1667, 0.3655], ["C", 0.8333, 0.5, 0.3655], ["C", 0.0, 0.8333, 0.3655], ["C", 0.0, 0.3333, 0.3655], ["H", 0.1667, 0.6667, 0.3421], ["H", 0.3333, 0.0, 0.3421], ["H", 0.1667, 0.1667, 0.3421], ["H", 0.3333, 0.5, 0.3421], ["H", 0.5, 0.8333, 0.3421], ["H", 0.5, 0.3333, 0.3421], ["H", 0.6667, 0.6667, 0.3421], ["H", 0.8333, 0.0, 0.3421], ["H", 0.6667, 0.1667, 0.3421], ["H", 0.8333, 0.5, 0.3421], ["H", 0.0, 0.8333, 0.3421], ["H", 0.0, 0.3333, 0.3421], ["Si", 0.9992, 0.4984, 0.0094], ["Si", 0.1678, 0.8351, 0.9997], ["Si", 0.0011, 0.0014, 0.998], ["Si", 0.166, 0.33, 0.0003], ["Si", 0.3355, 0.6644, 0.9985], ["Si", 0.3328, 0.1688, 0.9996], ["Si", 0.503, 0.4996, 0.9986], ["Si", 0.6695, 0.8328, 0.9976], ["Si", 0.4993, 0.0045, 0.9993], ["Si", 0.6654, 0.3352, 0.0011], ["Si", 0.8383, 0.6672, 0.9991], ["Si", 0.8277, 0.1679, 0.9992], ["C", 0.1689, 0.6664, 0.0133], ["C", 0.3333, 0.0007, 0.0136], ["C", 0.165, 0.1655, 0.0139], ["C", 0.3334, 0.4992, 0.0131], ["C", 0.5008, 0.8342, 0.0117], ["C", 0.4994, 0.3341, 0.0142], ["C", 0.6699, 0.6674, 0.0126], ["C", 0.8333, 0.0018, 0.0121], ["C", 0.6648, 0.1673, 0.0142], ["C", 0.8342, 0.5011, 0.0151], ["C", 0.0017, 0.8353, 0.0132], ["C", 0.9986, 0.3307, 0.014], ["Si", 0.1679, 0.6673, 0.0558], ["Si", 0.3334, 0.0008, 0.0547], ["Si", 0.1665, 0.166, 0.0548], ["Si", 0.3341, 0.4997, 0.0545], ["Si", 0.5007, 0.8333, 0.054], ["Si", 0.4991, 0.333, 0.0549], ["Si", 0.6675, 0.6673, 0.0542], ["Si", 0.8329, 0.9998, 0.054], ["Si", 0.6653, 0.1657, 0.055], ["Si", 0.8327, 0.5004, 0.0564], ["Si", 0.0002, 0.8348, 0.0545], ["Si", 0.9995, 0.3317, 0.0561], ["C", 0.1667, 0.5, 0.0688], ["C", 0.3333, 0.8333, 0.0688], ["C", 0.1667, 1.0, 0.0688], ["C", 0.3333, 0.3333, 0.0688], ["C", 0.5, 0.6667, 0.0688], ["C", 0.5, 0.1667, 0.0688], ["C", 0.6667, 0.5, 0.0688], ["C", 0.8333, 0.8333, 0.0688], ["C", 0.6667, 1.0, 0.0688], ["C", 0.8333, 0.3333, 0.0688], ["C", 0.0, 0.6667, 0.0688], ["C", 0.0, 0.1667, 0.0688], ["Si", 0.1667, 0.5, 0.1102], ["Si", 0.3333, 0.8333, 0.1102], ["Si", 0.1667, 1.0, 0.1102], ["Si", 0.3333, 0.3333, 0.1102], ["Si", 0.5, 0.6667, 0.1102], ["Si", 0.5, 0.1667, 0.1102], ["Si", 0.6667, 0.5, 0.1102], ["Si", 0.8333, 0.8333, 0.1102], ["Si", 0.6667, 1.0, 0.1102], ["Si", 0.8333, 0.3333, 0.1102], ["Si", 0.0, 0.6667, 0.1102], ["Si", 0.0, 0.1667, 0.1102], ["C", 0.1667, 0.6667, 0.124], ["C", 0.3333, 0.0, 0.124], ["C", 0.1667, 0.1667, 0.124], ["C", 0.3333, 0.5, 0.124], ["C", 0.5, 0.8333, 0.124], ["C", 0.5, 0.3333, 0.124], ["C", 0.6667, 0.6667, 0.124], ["C", 0.8333, 0.0, 0.124], ["C", 0.6667, 0.1667, 0.124], ["C", 0.8333, 0.5, 0.124], ["C", 0.0, 0.8333, 0.124], ["C", 0.0, 0.3333, 0.124], ["Si", 0.1667, 0.6667, 0.1653], ["Si", 0.3333, 0.0, 0.1653], ["Si", 0.1667, 0.1667, 0.1653], ["Si", 0.3333, 0.5, 0.1653], ["Si", 0.5, 0.8333, 0.1653], ["Si", 0.5, 0.3333, 0.1653], ["Si", 0.6667, 0.6667, 0.1653], ["Si", 0.8333, 0.0, 0.1653], ["Si", 0.6667, 0.1667, 0.1653], ["Si", 0.8333, 0.5, 0.1653], ["Si", 0.0, 0.8333, 0.1653], ["Si", 0.0, 0.3333, 0.1653], ["C", 1.0, 0.5, 0.179], ["C", 0.1667, 0.8333, 0.179], ["C", 0.0, 0.0, 0.179], ["C", 0.1667, 0.3333, 0.179], ["C", 0.3333, 0.6667, 0.179], ["C", 0.3333, 0.1667, 0.179], ["C", 0.5, 0.5, 0.179], ["C", 0.6667, 0.8333, 0.179], ["C", 0.5, 1.0, 0.179], ["C", 0.6667, 0.3333, 0.179], ["C", 0.8333, 0.6667, 0.179], ["C", 0.8333, 0.1667, 0.179], ["Si", 1.0, 0.5, 0.2204], ["Si", 0.1667, 0.8333, 0.2204], ["Si", 0.0, 0.0, 0.2204], ["Si", 0.1667, 0.3333, 0.2204], ["Si", 0.3333, 0.6667, 0.2204], ["Si", 0.3333, 0.1667, 0.2204], ["Si", 0.5, 0.5, 0.2204], ["Si", 0.6667, 0.8333, 0.2204], ["Si", 0.5, 1.0, 0.2204], ["Si", 0.6667, 0.3333, 0.2204], ["Si", 0.8333, 0.6667, 0.2204], ["Si", 0.8333, 0.1667, 0.2204], ["C", 0.1667, 0.6667, 0.2342], ["C", 0.3333, 0.0, 0.2342], ["C", 0.1667, 0.1667, 0.2342], ["C", 0.3333, 0.5, 0.2342], ["C", 0.5, 0.8333, 0.2342], ["C", 0.5, 0.3333, 0.2342], ["C", 0.6667, 0.6667, 0.2342], ["C", 0.8333, 0.0, 0.2342], ["C", 0.6667, 0.1667, 0.2342], ["C", 0.8333, 0.5, 0.2342], ["C", 0.0, 0.8333, 0.2342], ["C", 0.0, 0.3333, 0.2342], ["H", 0.1667, 0.6667, 0.2576], ["H", 0.3333, 0.0, 0.2576], ["H", 0.1667, 0.1667, 0.2576], ["H", 0.3333, 0.5, 0.2576], ["H", 0.5, 0.8333, 0.2576], ["H", 0.5, 0.3333, 0.2576], ["H", 0.6667, 0.6667, 0.2576], ["H", 0.8333, 0.0, 0.2576], ["H", 0.6667, 0.1667, 0.2576], ["H", 0.8333, 0.5, 0.2576], ["H", 0.0, 0.8333, 0.2576], ["H", 0.0, 0.3333, 0.2576], ["La", 0.9354, 0.3973, 0.7341], ["La", 0.2601, 0.775, 0.7356], ["O", 0.5117, 0.6616, 0.6884], ["O", 0.7439, 0.5574, 0.8372], ["O", 0.3187, 0.6554, 0.6374], ["La", 0.2875, 0.4451, 0.679], ["O", 0.4194, 0.5176, 0.8936], ["O", 0.3312, 0.8206, 0.906], ["O", 0.6747, 0.0237, 0.7645], ["La", 0.0274, 0.5949, 0.9338], ["Dy", 0.5101, 0.8631, 0.9344], ["La", 0.6458, 0.3137, 0.8046], ["O", 0.1116, 0.439, 0.9098], ["O", 0.6857, 0.0442, 0.907], ["O", 0.0223, 0.7776, 0.9126], ["La", 0.6748, 0.271, 0.6619], ["O", 0.0112, 0.6322, 0.7526], ["Dy", 0.7002, 0.6674, 0.6655], ["O", 0.9493, 0.9991, 0.9002], ["O", 0.0161, 0.7829, 0.81], ["O", 0.1832, 0.165, 0.7913], ["O", 0.1518, 0.3221, 0.6371], ["O", 0.8561, 0.6609, 0.964], ["La", 0.4589, 0.0381, 0.8662], ["O", 0.268, 0.805, 0.7865], ["La", 0.9702, 0.1801, 0.9272], ["O", 0.6484, 0.2754, 0.8561], ["O", 0.1293, 0.8462, 0.698], ["O", 0.8282, 0.8627, 0.6933], ["O", 0.5288, 0.2472, 0.6983], ["O", 0.6807, 0.3565, 0.9667], ["La", 0.2426, 0.0016, 0.9289], ["O", 0.9985, 0.9993, 0.9619], ["La", 0.9897, 0.782, 0.8617], ["O", 0.4835, 0.9059, 0.7065], ["Dy", 0.0799, 0.6103, 0.805], ["O", 0.1363, 0.5515, 0.6982], ["O", 0.1412, 0.166, 0.6894], ["O", 0.6736, 0.8374, 0.6373], ["La", 0.7736, 0.6968, 0.7954], ["O", 0.6963, 0.3265, 0.7521], ["Dy", 0.5647, 0.1126, 0.7316], ["O", 0.8239, 0.186, 0.9638], ["O", 0.7095, 0.6543, 0.743], ["La", 0.3181, 0.4484, 0.7801], ["O", 0.7412, 0.7255, 0.8886], ["Dy", 0.3261, 0.4761, 0.9368], ["O", 0.6733, 0.8319, 0.9614], ["La", 0.8924, 0.3556, 0.8614], ["O", 0.168, 0.8327, 0.6362], ["O", 0.7546, 0.8752, 0.8183], ["O", 0.0652, 0.3183, 0.7602], ["O", 0.5124, 0.5008, 0.6375], ["La", 0.9133, 0.0928, 0.6702], ["Dy", 0.8429, 0.8077, 0.9318], ["Dy", 0.2373, 0.9883, 0.803], ["O", 0.2225, 0.9727, 0.8522], ["O", 0.8113, 0.4285, 0.9074], ["O", 0.3252, 0.167, 0.9646], ["O", 0.5025, 0.0165, 0.9629], ["La", 0.2996, 0.6266, 0.8692], ["Dy", 0.0324, 0.6422, 0.6667], ["O", 0.3521, 0.3807, 0.7298], ["O", 0.5395, 0.444, 0.7828], ["O", 0.8135, 0.1676, 0.6346], ["O", 0.8522, 0.6623, 0.6344], ["Dy", 0.5771, 0.4291, 0.7336], ["O", 0.5163, 0.8486, 0.855], ["Dy", 0.2001, 0.0246, 0.6638], ["Dy", 0.6569, 0.2252, 0.9316], ["O", 0.0687, 0.6094, 0.8547], ["La", 0.4996, 0.8576, 0.802], ["O", 0.3608, 0.1775, 0.635], ["O", 0.3342, 0.661, 0.962], ["O", 0.9628, 0.4725, 0.6351], ["O", 0.7792, 0.2021, 0.6977], ["Dy", 0.7506, 0.9324, 0.8669], ["Dy", 0.9263, 0.7617, 0.7252], ["O", 0.4461, 0.6966, 0.7617], ["O", 0.9405, 0.9362, 0.7553], ["La", 0.9252, 0.1209, 0.7951], ["La", 0.1821, 0.1312, 0.7394], ["O", 0.275, 0.5782, 0.8185], ["O", 0.8873, 0.1456, 0.8467], ["O", 0.8948, 0.3806, 0.8084], ["O", 0.464, 0.18, 0.9073], ["O", 0.4993, 0.5019, 0.9635], ["O", 0.4701, 0.0673, 0.8135], ["La", 0.618, 0.4703, 0.881], ["La", 0.6478, 0.8325, 0.7316], ["O", 0.1492, 0.322, 0.9647], ["O", 0.0164, 0.9982, 0.6358], ["O", 0.8185, 0.5641, 0.6919], ["O", 0.3396, 0.0374, 0.749], ["O", 0.1731, 0.8216, 0.9646], ["Dy", 0.4863, 0.8282, 0.6622], ["O", 0.511, 0.017, 0.6366]]}, "definitions": "The barrier for holes is the channel's valence edge less the insulator's, and that for electrons is the insulator's conduction edge less the channel's. By our own rule, the glass's valence edge passes over one filled level for every 20 anions, which in oxides usually puts it 0.2 to 0.7 eV under the highest, and with nitrogen can put it further. Its conduction edge passes over up to as many empty levels that are spread over fewer than ten atoms.", "notes_on_the_results": {"caveats": ["Half or more of this design's stacks partly crystallised, so its mean barriers aren't those of a wholly amorphous insulator."]}, "run_times": ["r²SCAN and HSE06 on the channel's crystal in our DFT code (8 atoms): 8 s on 16 vCPUs (Intel Xeon).", "melt, quench and vibrations of the glass with PET-MAD, 6 runs (95 atoms): 2,248 to 2,286 s each on 4 vCPUs (AMD EPYC).", "r²SCAN relaxation of the glass in our DFT code, 6 runs (95 atoms): 242 to 998 s each on 16 vCPUs (AMD EPYC, Intel Xeon).", "levels of the glass in our DFT code, once with HSE06 and twice with dielectric-dependent PBE0, 6 runs (95 atoms): 350 to 431 s each on 16 vCPUs (AMD EPYC, Intel Xeon).", "melt and quench of the insulator on the channel with PET-MAD, 10 runs (265 atoms): 648 to 1,940 s each on 16 vCPUs (AMD EPYC, Intel Xeon).", "r²SCAN relaxation of the stack in our DFT code, 10 runs (361 atoms): 210 to 653 s each on 16 vCPUs (AMD EPYC, Intel Xeon)."]}